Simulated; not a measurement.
{"formula": "Ra2PbO4", "space_group": "I4/mmm", "property": "electric field gradients and quadrupole couplings", "method": {"name": "r²SCAN", "program": "dft", "known_error": "In our tests on 74 crystals, 83 quadrupole couplings of various elements lay typically 10% from the measured ones, and within 25% four times in five, though small ones can be far off."}, "notes": ["The gradients are for atoms at rest. Vzz is the tensor's principal value of largest size. A coupling is the size of eQVzz/h, for the isotope's tabulated quadrupole moment Q (Stone, IAEA, INDC(NDS)-0833, 2021). A site's number counts its element's sites in the structure's order.", "Spin–orbit coupling is left out, which can move the gradients at and beside Pb. In our tests it moved some heavy elements' by next to nothing, and Bi's in Bi₂Se₃ by over half.", "We haven't compared a gradient at Ra and Pb with measurement, so the known error doesn't cover it.", "The remaining notes are on the crystal's structure and ground state.", "Rough estimates, from structures that learned potentials relaxed, put some other structures of this formula higher, and DFT didn't calculate them.", "Nearly all the compounds of Ra from which the hull is built are copies of like elements' compounds, so a missing competing phase is likelier than usual.", "The gap in r²SCAN is typically 20 to 30% too narrow, by our tests."], "values": {"sites": {"Ra": {"Vzz_1e21_V_per_m2": -10.4, "asymmetry": 0.0}, "Pb": {"Vzz_1e21_V_per_m2": -19.0, "asymmetry": 0.0}, "O1": {"Vzz_1e21_V_per_m2": 10.9, "asymmetry": 0.11, "Vzz_axis": "at right angles to c (towards a neighbouring Pb)", "isotope": "17O", "quadrupole_coupling_size_MHz": 6.75, "highest_NQR_line_MHz": 2.02}, "O2": {"Vzz_1e21_V_per_m2": 8.91, "asymmetry": 0.0, "Vzz_axis": "along c (towards a neighbouring Pb)", "isotope": "17O", "quadrupole_coupling_size_MHz": 5.52, "highest_NQR_line_MHz": 1.66}}}, "structure": {"cell": {"a": 4.38, "c": 13.673}, "sites": [["Ra", "4e", 0, 0, 0.3558], ["Pb", "2a", 0, 0, 0], ["O", "4c", 0, 0.5, 0], ["O", "4e", 0, 0, 0.1579]], "relaxed_in": "r²SCAN", "starting_structure": "a guess, made by putting other elements into another crystal's structure, with its cell estimated from like compounds, by learned potentials and a fit to DFT's volumes"}, "ground_state": {"method": "r²SCAN", "program": "dft", "energy_above_hull_meV_per_atom": 0, "magnetic_order": "none"}, "notes_on_the_results": {"notes": ["By Löwdin's projections, O1's p orbital along the axis of Vzz holds 1.48 electrons, and the two across it 1.77 each on average; O2's p orbital along the axis of Vzz holds 1.49 electrons, and the two across it 1.74 each on average. These counts move charge from anions to cations, so they compare only between sites with like neighbours, and to about 0.03 electron. In our tests such counts followed large changes of a gradient, but not always those of about 10%."]}, "run_times": {"this_property": ["r²SCAN single point with electric field gradients (7 atoms, 288 k-points): 15 s on 4 vCPUs (Intel Xeon).", "r²SCAN single point (7 atoms, 288 k-points): 16 s on 4 vCPUs (Intel Xeon).", "Together these used 2.1 vCPU-minutes."]}}